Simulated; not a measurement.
{"material": "amorphous Y₁O₀.₉₁N₀.₃₉ on GaN", "family": "amorphous insulators on GaN and silicon carbide", "design": {"channel": "GaN", "host": "Y", "guest": null, "share": 0.1, "nitrogen": 0.3}, "what": "one periodic stack of amorphous Y₁O₀.₉₁N₀.₃₉ and GaN(0001), with two interfaces", "formula": "Ga120Y46H18N140O48", "method": "Quenched from the melt with the learned potential PET-MAD, and partly relaxed in r²SCAN with the channel's inner planes held. The barriers use this stack's line-up, HSE06 edges for the channel, and dielectric-dependent PBE0 edges for the vibrating glass. The channel is two mirrored halves, whose backs are capped with hydrogen and face each other across a gap.", "check_against_measurements": {"summary": "Barriers for holes were compared with 18 photoemission values from three groups, mostly of simple oxides on GaN. A change of insulator within one group's values was 0.63 eV off, against 1.03 eV for predicting no change, but among the metal oxides alone it was hardly better than predicting no change. Barriers for electrons failed the same check (1.6 eV off, no better than no change), and oxynitrides, the interface's own dipole and the other properties are unchecked.", "properties": {"barrier for holes": {"bar": "missed, with an error in a change of 0.63 eV, where 0.5 was allowed and predicting no change gives 1.03", "least_change_taken_as_resolved": "0.65 eV"}}, "failed": {"barrier for electrons": "an error in a change of 1.63 eV, against a bar of 0.50 and 1.60 for predicting no change"}}, "known_limit": "Against 12 measured cases on GaN and SiC, ten of this method's conduction edges were within about 0.8 eV, as often high as low. MgO's was about 3 eV too low, and that of an oxide of Al and Ti 1.5 eV too high. So a change in the barrier for electrons between insulators was no better than predicting none.", "caveats": ["By our own rule, a cell is partly crystallised if its cations' strongest Bragg peak is over half a perfect crystal's. Glassy ones have 0.15 to 0.4 of it, and some lie between.", "The hybrid's gaps of these glasses can miss those of real films by about 2 eV either way. Silica's is 9.9 eV against a measured 8.9 (Afanas'ev and Stesmans, 2000), and MgO's barriers on GaN are 2.3 eV for holes and 0.1 for electrons, against a measured 1.2 and 2.8 (Supardan and colleagues, 2019)."], "quench_ps": 13.8, "partly_crystallised": false, "strongest_bragg_peak_of_the_cations": 0.346, "barriers_ev": {"electrons": 0.609, "holes": -0.323}, "r2scan_gap_at_one_k_point_ev": 1.309, "largest_force_left_ev_angstrom": 0.118, "structure_from_learned_potential": {"lattice_angstrom": [[9.567, 5.524, 0.0], [-9.567, 5.524, 0.0], [0.0, 0.0, 48.48]], "sites_fractional": [["Ga", 0.9774, 0.4853, 0.578], ["Ga", 0.1566, 0.8201, 0.5807], ["Ga", 0.0077, 0.996, 0.58], ["Ga", 0.1444, 0.3207, 0.5798], ["Ga", 0.3415, 0.649, 0.5762], ["Ga", 0.336, 0.1864, 0.5784], ["Ga", 0.492, 0.5141, 0.5797], ["Ga", 0.6732, 0.8529, 0.5817], ["Ga", 0.488, 0.9903, 0.5793], ["Ga", 0.6821, 0.3358, 0.5778], ["Ga", 0.815, 0.6605, 0.5807], ["Ga", 0.8349, 0.1884, 0.5811], ["N", 0.1653, 0.6559, 0.5687], ["N", 0.3233, 0.0008, 0.5688], ["N", 0.1633, 0.1648, 0.5651], ["N", 0.3182, 0.4777, 0.5627], ["N", 0.4982, 0.8312, 0.5658], ["N", 0.5116, 0.3478, 0.5678], ["N", 0.6601, 0.6791, 0.5662], ["N", 0.8421, 0.0137, 0.5685], ["N", 0.6543, 0.1551, 0.5655], ["N", 0.8302, 0.5096, 0.563], ["N", 0.9926, 0.8229, 0.5665], ["N", 0.9942, 0.3352, 0.5627], ["Ga", 0.166, 0.6646, 0.526], ["Ga", 0.3318, 0.0003, 0.5262], ["Ga", 0.1657, 0.1668, 0.5252], ["Ga", 0.3313, 0.4962, 0.5239], ["Ga", 0.5014, 0.8338, 0.5252], ["Ga", 0.5026, 0.3363, 0.5259], ["Ga", 0.6663, 0.6687, 0.5258], ["Ga", 0.8349, 0.0025, 0.5267], ["Ga", 0.6659, 0.1649, 0.5253], ["Ga", 0.8334, 0.502, 0.5241], ["Ga", 0.9984, 0.8314, 0.5259], ["Ga", 0.9999, 0.3332, 0.524], ["N", 0.0, 0.5, 0.512], ["N", 0.1667, 0.8333, 0.512], ["N", 0.0, 0.0, 0.512], ["N", 0.1667, 0.3333, 0.512], ["N", 0.3333, 0.6667, 0.512], ["N", 0.3333, 0.1667, 0.512], ["N", 0.5, 0.5, 0.512], ["N", 0.6667, 0.8333, 0.512], ["N", 0.5, 0.0, 0.512], ["N", 0.6667, 0.3333, 0.512], ["N", 0.8333, 0.6667, 0.512], ["N", 0.8333, 0.1667, 0.512], ["Ga", 0.0, 0.5, 0.4716], ["Ga", 0.1667, 0.8333, 0.4716], ["Ga", 0.0, 0.0, 0.4716], ["Ga", 0.1667, 0.3333, 0.4716], ["Ga", 0.3333, 0.6667, 0.4716], ["Ga", 0.3333, 0.1667, 0.4716], ["Ga", 0.5, 0.5, 0.4716], ["Ga", 0.6667, 0.8333, 0.4716], ["Ga", 0.5, 0.0, 0.4716], ["Ga", 0.6667, 0.3333, 0.4716], ["Ga", 0.8333, 0.6667, 0.4716], ["Ga", 0.8333, 0.1667, 0.4716], ["N", 0.1667, 0.6667, 0.4584], ["N", 0.3333, 1.0, 0.4584], ["N", 0.1667, 0.1667, 0.4584], ["N", 0.3333, 0.5, 0.4584], ["N", 0.5, 0.8333, 0.4584], ["N", 0.5, 0.3333, 0.4584], ["N", 0.6667, 0.6667, 0.4584], ["N", 0.8333, 1.0, 0.4584], ["N", 0.6667, 0.1667, 0.4584], ["N", 0.8333, 0.5, 0.4584], ["N", 0.0, 0.8333, 0.4584], ["N", 1.0, 0.3333, 0.4584], ["Ga", 0.1667, 0.6667, 0.418], ["Ga", 0.3333, 1.0, 0.418], ["Ga", 0.1667, 0.1667, 0.418], ["Ga", 0.3333, 0.5, 0.418], ["Ga", 0.5, 0.8333, 0.418], ["Ga", 0.5, 0.3333, 0.418], ["Ga", 0.6667, 0.6667, 0.418], ["Ga", 0.8333, 1.0, 0.418], ["Ga", 0.6667, 0.1667, 0.418], ["Ga", 0.8333, 0.5, 0.418], ["Ga", 0.0, 0.8333, 0.418], ["Ga", 1.0, 0.3333, 0.418], ["N", 0.0, 0.5, 0.4048], ["N", 0.1667, 0.8333, 0.4048], ["N", 0.0, 0.0, 0.4048], ["N", 0.1667, 0.3333, 0.4048], ["N", 0.3333, 0.6667, 0.4048], ["N", 0.3333, 0.1667, 0.4048], ["N", 0.5, 0.5, 0.4048], ["N", 0.6667, 0.8333, 0.4048], ["N", 0.5, 0.0, 0.4048], ["N", 0.6667, 0.3333, 0.4048], ["N", 0.8333, 0.6667, 0.4048], ["N", 0.8333, 0.1667, 0.4048], ["Ga", 0.0, 0.5, 0.3645], ["Ga", 0.1667, 0.8333, 0.3645], ["Ga", 0.0, 0.0, 0.3645], ["Ga", 0.1667, 0.3333, 0.3645], ["Ga", 0.3333, 0.6667, 0.3645], ["Ga", 0.3333, 0.1667, 0.3645], ["Ga", 0.5, 0.5, 0.3645], ["Ga", 0.6667, 0.8333, 0.3645], ["Ga", 0.5, 0.0, 0.3645], ["Ga", 0.6667, 0.3333, 0.3645], ["Ga", 0.8333, 0.6667, 0.3645], ["Ga", 0.8333, 0.1667, 0.3645], ["N", 0.1667, 0.6667, 0.3513], ["N", 0.3333, 1.0, 0.3513], ["N", 0.1667, 0.1667, 0.3513], ["N", 0.3333, 0.5, 0.3513], ["N", 0.5, 0.8333, 0.3513], ["N", 0.5, 0.3333, 0.3513], ["N", 0.6667, 0.6667, 0.3513], ["N", 0.8333, 1.0, 0.3513], ["N", 0.6667, 0.1667, 0.3513], ["N", 0.8333, 0.5, 0.3513], ["N", 0.0, 0.8333, 0.3513], ["N", 1.0, 0.3333, 0.3513], ["H", 0.3333, 1.0, 0.3302], ["H", 0.1667, 0.1667, 0.3302], ["H", 0.3333, 0.5, 0.3302], ["H", 0.5, 0.8333, 0.3302], ["H", 0.6667, 0.6667, 0.3302], ["H", 0.6667, 0.1667, 0.3302], ["H", 0.8333, 0.5, 0.3302], ["H", 0.0, 0.8333, 0.3302], ["H", 1.0, 0.3333, 0.3302], ["Ga", 0.0034, 0.5014, 0.0066], ["Ga", 0.1675, 0.8315, 0.0001], ["Ga", 0.0104, 0.0055, 0.9987], ["Ga", 0.1714, 0.3426, 0.0], ["Ga", 0.3492, 0.6743, 0.9995], ["Ga", 0.3376, 0.1686, 0.0067], ["Ga", 0.5028, 0.4988, 0.9992], ["Ga", 0.6743, 0.8343, 0.0092], ["Ga", 0.5074, 0.0077, 0.9973], ["Ga", 0.6769, 0.3408, 0.9979], ["Ga", 0.8369, 0.6787, 0.9965], ["Ga", 0.8306, 0.1569, 0.9965], ["N", 0.1762, 0.6673, 0.013], ["N", 0.3357, 0.9995, 0.0131], ["N", 0.1727, 0.1753, 0.0135], ["N", 0.34, 0.5048, 0.0134], ["N", 0.5087, 0.8423, 0.0143], ["N", 0.5075, 0.3348, 0.0131], ["N", 0.6667, 0.6627, 0.0144], ["N", 0.8441, 0.002, 0.0142], ["N", 0.6736, 0.1729, 0.0123], ["N", 0.8397, 0.5111, 0.0125], ["N", 0.005, 0.8377, 0.0132], ["N", 0.9968, 0.3294, 0.0128], ["Ga", 0.1693, 0.668, 0.0541], ["Ga", 0.334, 0.9985, 0.0539], ["Ga", 0.1659, 0.1674, 0.0542], ["Ga", 0.3345, 0.5008, 0.0534], ["Ga", 0.4992, 0.8347, 0.0545], ["Ga", 0.5027, 0.335, 0.054], ["Ga", 0.6668, 0.6639, 0.0546], ["Ga", 0.837, 0.003, 0.0545], ["Ga", 0.6678, 0.1675, 0.0524], ["Ga", 0.8323, 0.5015, 0.0535], ["Ga", 0.9998, 0.8336, 0.053], ["Ga", 0.9988, 0.3308, 0.0537], ["N", 0.0, 0.5, 0.0668], ["N", 0.1667, 0.8333, 0.0668], ["N", 0.0, 0.0, 0.0668], ["N", 0.1667, 0.3333, 0.0668], ["N", 0.3333, 0.6667, 0.0668], ["N", 0.3333, 0.1667, 0.0668], ["N", 0.5, 0.5, 0.0668], ["N", 0.6667, 0.8333, 0.0668], ["N", 0.5, 0.0, 0.0668], ["N", 0.6667, 0.3333, 0.0668], ["N", 0.8333, 0.6667, 0.0668], ["N", 0.8333, 0.1667, 0.0668], ["Ga", 0.0, 0.5, 0.1071], ["Ga", 0.1667, 0.8333, 0.1071], ["Ga", 0.0, 0.0, 0.1071], ["Ga", 0.1667, 0.3333, 0.1071], ["Ga", 0.3333, 0.6667, 0.1071], ["Ga", 0.3333, 0.1667, 0.1071], ["Ga", 0.5, 0.5, 0.1071], ["Ga", 0.6667, 0.8333, 0.1071], ["Ga", 0.5, 0.0, 0.1071], ["Ga", 0.6667, 0.3333, 0.1071], ["Ga", 0.8333, 0.6667, 0.1071], ["Ga", 0.8333, 0.1667, 0.1071], ["N", 0.1667, 0.6667, 0.1203], ["N", 0.3333, 1.0, 0.1203], ["N", 0.1667, 0.1667, 0.1203], ["N", 0.3333, 0.5, 0.1203], ["N", 0.5, 0.8333, 0.1203], ["N", 0.5, 0.3333, 0.1203], ["N", 0.6667, 0.6667, 0.1203], ["N", 0.8333, 1.0, 0.1203], ["N", 0.6667, 0.1667, 0.1203], ["N", 0.8333, 0.5, 0.1203], ["N", 0.0, 0.8333, 0.1203], ["N", 1.0, 0.3333, 0.1203], ["Ga", 0.1667, 0.6667, 0.1607], ["Ga", 0.3333, 1.0, 0.1607], ["Ga", 0.1667, 0.1667, 0.1607], ["Ga", 0.3333, 0.5, 0.1607], ["Ga", 0.5, 0.8333, 0.1607], ["Ga", 0.5, 0.3333, 0.1607], ["Ga", 0.6667, 0.6667, 0.1607], ["Ga", 0.8333, 1.0, 0.1607], ["Ga", 0.6667, 0.1667, 0.1607], ["Ga", 0.8333, 0.5, 0.1607], ["Ga", 0.0, 0.8333, 0.1607], ["Ga", 1.0, 0.3333, 0.1607], ["N", 0.0, 0.5, 0.1739], ["N", 0.1667, 0.8333, 0.1739], ["N", 0.0, 0.0, 0.1739], ["N", 0.1667, 0.3333, 0.1739], ["N", 0.3333, 0.6667, 0.1739], ["N", 0.3333, 0.1667, 0.1739], ["N", 0.5, 0.5, 0.1739], ["N", 0.6667, 0.8333, 0.1739], ["N", 0.5, 0.0, 0.1739], ["N", 0.6667, 0.3333, 0.1739], ["N", 0.8333, 0.6667, 0.1739], ["N", 0.8333, 0.1667, 0.1739], ["Ga", 0.0, 0.5, 0.2143], ["Ga", 0.1667, 0.8333, 0.2143], ["Ga", 0.0, 0.0, 0.2143], ["Ga", 0.1667, 0.3333, 0.2143], ["Ga", 0.3333, 0.6667, 0.2143], ["Ga", 0.3333, 0.1667, 0.2143], ["Ga", 0.5, 0.5, 0.2143], ["Ga", 0.6667, 0.8333, 0.2143], ["Ga", 0.5, 0.0, 0.2143], ["Ga", 0.6667, 0.3333, 0.2143], ["Ga", 0.8333, 0.6667, 0.2143], ["Ga", 0.8333, 0.1667, 0.2143], ["N", 0.1667, 0.6667, 0.2275], ["N", 0.3333, 1.0, 0.2275], ["N", 0.1667, 0.1667, 0.2275], ["N", 0.3333, 0.5, 0.2275], ["N", 0.5, 0.8333, 0.2275], ["N", 0.5, 0.3333, 0.2275], ["N", 0.6667, 0.6667, 0.2275], ["N", 0.8333, 1.0, 0.2275], ["N", 0.6667, 0.1667, 0.2275], ["N", 0.8333, 0.5, 0.2275], ["N", 0.0, 0.8333, 0.2275], ["N", 1.0, 0.3333, 0.2275], ["H", 0.3333, 1.0, 0.2485], ["H", 0.1667, 0.1667, 0.2485], ["H", 0.3333, 0.5, 0.2485], ["H", 0.5, 0.8333, 0.2485], ["H", 0.6667, 0.6667, 0.2485], ["H", 0.6667, 0.1667, 0.2485], ["H", 0.8333, 0.5, 0.2485], ["H", 0.0, 0.8333, 0.2485], ["H", 1.0, 0.3333, 0.2485], ["N", 0.8168, 0.7163, 0.9599], ["Y", 0.2803, 0.1852, 0.756], ["Y", 0.7163, 0.8431, 0.8107], ["O", 0.9707, 0.9841, 0.9008], ["Y", 0.2894, 0.6779, 0.6989], ["O", 0.8345, 0.1791, 0.6629], ["Y", 0.1979, 0.1224, 0.8854], ["N", 0.8905, 0.0931, 0.8067], ["O", 0.6505, 0.3181, 0.7139], ["O", 0.7644, 0.8507, 0.757], ["N", 0.5869, 0.9596, 0.9058], ["O", 0.7966, 0.6956, 0.8077], ["O", 0.1875, 0.4758, 0.794], ["Y", 0.6117, 0.0161, 0.6513], ["Y", 0.3291, 0.8395, 0.937], ["O", 0.8611, 0.6247, 0.899], ["N", 0.8202, 0.3445, 0.6068], ["N", 0.9301, 0.2847, 0.9023], ["Y", 0.6833, 0.5385, 0.9343], ["N", 0.515, 0.4729, 0.6609], ["O", 0.9151, 0.0898, 0.7152], ["Y", 0.1029, 0.0181, 0.6956], ["N", 0.4851, 0.7455, 0.794], ["Y", 0.8407, 0.3976, 0.8803], ["O", 0.8866, 0.426, 0.8065], ["N", 0.8984, 0.8779, 0.6724], ["O", 0.2558, 0.9842, 0.6746], ["O", 0.531, 0.1695, 0.6543], ["Y", 0.6579, 0.4061, 0.6415], ["Y", 0.2653, 0.9937, 0.823], ["O", 0.3466, 0.5194, 0.7175], ["O", 0.3126, 0.7247, 0.7445], ["Y", 0.7601, 0.1992, 0.8091], ["O", 0.7347, 0.1913, 0.8547], ["O", 0.2094, 0.917, 0.9092], ["O", 0.2247, 0.1452, 0.8005], ["O", 0.4503, 0.9465, 0.6177], ["Y", 0.986, 0.4298, 0.7652], ["O", 0.4116, 0.0744, 0.746], ["Y", 0.8533, 0.089, 0.8718], ["O", 0.0929, 0.984, 0.7428], ["N", 0.1918, 0.5208, 0.6634], ["Y", 0.3127, 0.0324, 0.6323], ["O", 0.5853, 0.0217, 0.6984], ["O", 0.2332, 0.3128, 0.9096], ["O", 0.152, 0.8033, 0.963], ["O", 0.0582, 0.0383, 0.9618], ["O", 0.1663, 0.3712, 0.9631], ["O", 0.3184, 0.2289, 0.7113], ["Y", 0.7372, 0.635, 0.7623], ["Y", 0.969, 0.385, 0.6442], ["Y", 0.2975, 0.666, 0.8226], ["Y", 0.0174, 0.8574, 0.9379], ["Y", 0.946, 0.0683, 0.6411], ["N", 0.4165, 0.5992, 0.6116], ["Y", 0.4412, 0.9065, 0.7737], ["O", 0.3566, 0.1199, 0.8606], ["Y", 0.7553, 0.843, 0.7078], ["N", 0.9299, 0.6075, 0.759], ["Y", 0.1652, 0.7553, 0.8769], ["O", 0.1281, 0.2001, 0.6708], ["O", 0.2759, 0.6431, 0.9076], ["O", 0.4752, 0.7828, 0.6652], ["Y", 0.6858, 0.1871, 0.937], ["Y", 0.0213, 0.1961, 0.9371], ["O", 0.3448, 0.5639, 0.8552], ["N", 0.0654, 0.837, 0.8474], ["Y", 0.2852, 0.3727, 0.6407], ["Y", 0.9565, 0.7517, 0.642], ["O", 0.4007, 0.703, 0.9625], ["Y", 0.606, 0.263, 0.76], ["Y", 0.3612, 0.5647, 0.7635], ["Y", 0.3095, 0.7013, 0.6334], ["O", 0.5687, 0.6661, 0.9163], ["O", 0.5338, 0.108, 0.7985], ["Y", 0.9743, 0.6596, 0.8114], ["O", 0.701, 0.3689, 0.9605], ["N", 0.5084, 0.0017, 0.9595], ["Y", 0.4522, 0.1194, 0.6981], ["O", 0.1583, 0.7904, 0.6204], ["N", 0.7254, 0.6354, 0.7163], ["Y", 0.1598, 0.4307, 0.8808], ["N", 0.2183, 0.807, 0.7947], ["O", 0.057, 0.5429, 0.859], ["N", 0.8146, 0.1026, 0.9593], ["N", 0.7879, 0.2186, 0.7591], ["Y", 0.5249, 0.0827, 0.8748], ["O", 0.7083, 0.9121, 0.6211], ["O", 0.4952, 0.4768, 0.9619], ["Y", 0.1391, 0.3291, 0.7069], ["Y", 0.3535, 0.5148, 0.9371], ["Y", 0.5076, 0.7527, 0.8798], ["Y", 0.5125, 0.4536, 0.7068], ["Y", 0.8721, 0.7912, 0.8711], ["O", 0.8685, 0.5181, 0.6624], ["Y", 0.6373, 0.8774, 0.9435], ["O", 0.0923, 0.2171, 0.8582], ["O", 0.0416, 0.9674, 0.6174], ["O", 0.3692, 0.8512, 0.8554], ["Y", 0.1343, 0.8003, 0.7492], ["Y", 0.7882, 0.1978, 0.7109], ["O", 0.5138, 0.4189, 0.7596], ["Y", 0.6086, 0.6864, 0.6401], ["O", 0.9905, 0.409, 0.717], ["O", 0.1099, 0.725, 0.7066], ["N", 0.7598, 0.6262, 0.6187], ["O", 0.348, 0.2305, 0.6163], ["Y", 0.8867, 0.5587, 0.7079], ["N", 0.0728, 0.2832, 0.6168], ["O", 0.6347, 0.2775, 0.9007], ["Y", 0.9279, 0.0701, 0.7599], ["N", 0.7205, 0.857, 0.8569], ["O", 0.1394, 0.2798, 0.7543], ["Y", 0.1181, 0.2523, 0.8138]]}, "structure_after_r2scan": {"lattice_angstrom": [[9.567, 5.524, 0.0], [-9.567, 5.524, 0.0], [0.0, 0.0, 48.48]], "sites_fractional": [["Ga", 0.9785, 0.4837, 0.578], ["Ga", 0.1575, 0.8187, 0.5805], ["Ga", 0.009, 0.9943, 0.5799], ["Ga", 0.1445, 0.3183, 0.5795], ["Ga", 0.3438, 0.6475, 0.5759], ["Ga", 0.3368, 0.1844, 0.5781], ["Ga", 0.4926, 0.512, 0.5797], ["Ga", 0.6741, 0.8509, 0.5815], ["Ga", 0.4891, 0.9887, 0.5789], ["Ga", 0.6837, 0.3346, 0.5777], ["Ga", 0.8159, 0.6587, 0.5807], ["Ga", 0.8372, 0.1873, 0.5812], ["N", 0.1674, 0.6547, 0.5686], ["N", 0.3243, 0.9997, 0.5684], ["N", 0.1643, 0.1632, 0.5649], ["N", 0.319, 0.4758, 0.5624], ["N", 0.4995, 0.8299, 0.5655], ["N", 0.5128, 0.3463, 0.5676], ["N", 0.6611, 0.6771, 0.5661], ["N", 0.8434, 0.0119, 0.5682], ["N", 0.6556, 0.1539, 0.5654], ["N", 0.8316, 0.5082, 0.5629], ["N", 0.9936, 0.8212, 0.5663], ["N", 0.9949, 0.3341, 0.5624], ["Ga", 0.1661, 0.6642, 0.5262], ["Ga", 0.3317, 0.0002, 0.5263], ["Ga", 0.1658, 0.1666, 0.5252], ["Ga", 0.3313, 0.4958, 0.5238], ["Ga", 0.5017, 0.8338, 0.5252], ["Ga", 0.5029, 0.3366, 0.5261], ["Ga", 0.6664, 0.6687, 0.5259], ["Ga", 0.8353, 0.0026, 0.5268], ["Ga", 0.6659, 0.1646, 0.5253], ["Ga", 0.8336, 0.5021, 0.5241], ["Ga", 0.9984, 0.8311, 0.526], ["Ga", 0.9998, 0.3331, 0.5239], ["N", 0.0, 0.5, 0.512], ["N", 0.1667, 0.8333, 0.512], ["N", 0.0, 0.0, 0.512], ["N", 0.1667, 0.3333, 0.512], ["N", 0.3333, 0.6667, 0.512], ["N", 0.3333, 0.1667, 0.512], ["N", 0.5, 0.5, 0.512], ["N", 0.6667, 0.8333, 0.512], ["N", 0.5, 0.0, 0.512], ["N", 0.6667, 0.3333, 0.512], ["N", 0.8333, 0.6667, 0.512], ["N", 0.8333, 0.1667, 0.512], ["Ga", 0.0, 0.5, 0.4716], ["Ga", 0.1667, 0.8333, 0.4716], ["Ga", 0.0, 0.0, 0.4716], ["Ga", 0.1667, 0.3333, 0.4716], ["Ga", 0.3333, 0.6667, 0.4716], ["Ga", 0.3333, 0.1667, 0.4716], ["Ga", 0.5, 0.5, 0.4716], ["Ga", 0.6667, 0.8333, 0.4716], ["Ga", 0.5, 0.0, 0.4716], ["Ga", 0.6667, 0.3333, 0.4716], ["Ga", 0.8333, 0.6667, 0.4716], ["Ga", 0.8333, 0.1667, 0.4716], ["N", 0.1667, 0.6667, 0.4584], ["N", 0.3333, 1.0, 0.4584], ["N", 0.1667, 0.1667, 0.4584], ["N", 0.3333, 0.5, 0.4584], ["N", 0.5, 0.8333, 0.4584], ["N", 0.5, 0.3333, 0.4584], ["N", 0.6667, 0.6667, 0.4584], ["N", 0.8333, 1.0, 0.4584], ["N", 0.6667, 0.1667, 0.4584], ["N", 0.8333, 0.5, 0.4584], ["N", 0.0, 0.8333, 0.4584], ["N", 1.0, 0.3333, 0.4584], ["Ga", 0.1667, 0.6667, 0.418], ["Ga", 0.3333, 1.0, 0.418], ["Ga", 0.1667, 0.1667, 0.418], ["Ga", 0.3333, 0.5, 0.418], ["Ga", 0.5, 0.8333, 0.418], ["Ga", 0.5, 0.3333, 0.418], ["Ga", 0.6667, 0.6667, 0.418], ["Ga", 0.8333, 1.0, 0.418], ["Ga", 0.6667, 0.1667, 0.418], ["Ga", 0.8333, 0.5, 0.418], ["Ga", 0.0, 0.8333, 0.418], ["Ga", 1.0, 0.3333, 0.418], ["N", 0.0, 0.5, 0.4048], ["N", 0.1667, 0.8333, 0.4048], ["N", 0.0, 0.0, 0.4048], ["N", 0.1667, 0.3333, 0.4048], ["N", 0.3333, 0.6667, 0.4048], ["N", 0.3333, 0.1667, 0.4048], ["N", 0.5, 0.5, 0.4048], ["N", 0.6667, 0.8333, 0.4048], ["N", 0.5, 0.0, 0.4048], ["N", 0.6667, 0.3333, 0.4048], ["N", 0.8333, 0.6667, 0.4048], ["N", 0.8333, 0.1667, 0.4048], ["Ga", 0.0, 0.5, 0.3645], ["Ga", 0.1667, 0.8333, 0.3645], ["Ga", 0.0, 0.0, 0.3645], ["Ga", 0.1667, 0.3333, 0.3645], ["Ga", 0.3333, 0.6667, 0.3645], ["Ga", 0.3333, 0.1667, 0.3645], ["Ga", 0.5, 0.5, 0.3645], ["Ga", 0.6667, 0.8333, 0.3645], ["Ga", 0.5, 0.0, 0.3645], ["Ga", 0.6667, 0.3333, 0.3645], ["Ga", 0.8333, 0.6667, 0.3645], ["Ga", 0.8333, 0.1667, 0.3645], ["N", 0.1667, 0.6667, 0.3513], ["N", 0.3333, 1.0, 0.3513], ["N", 0.1667, 0.1667, 0.3513], ["N", 0.3333, 0.5, 0.3513], ["N", 0.5, 0.8333, 0.3513], ["N", 0.5, 0.3333, 0.3513], ["N", 0.6667, 0.6667, 0.3513], ["N", 0.8333, 1.0, 0.3513], ["N", 0.6667, 0.1667, 0.3513], ["N", 0.8333, 0.5, 0.3513], ["N", 0.0, 0.8333, 0.3513], ["N", 1.0, 0.3333, 0.3513], ["H", 0.3333, 1.0, 0.3302], ["H", 0.1667, 0.1667, 0.3302], ["H", 0.3333, 0.5, 0.3302], ["H", 0.5, 0.8333, 0.3302], ["H", 0.6667, 0.6667, 0.3302], ["H", 0.6667, 0.1667, 0.3302], ["H", 0.8333, 0.5, 0.3302], ["H", 0.0, 0.8333, 0.3302], ["H", 1.0, 0.3333, 0.3302], ["Ga", 0.0013, 0.5002, 0.0058], ["Ga", 0.1638, 0.8305, 0.9994], ["Ga", 0.007, 0.0032, 0.9975], ["Ga", 0.1671, 0.3403, 0.9991], ["Ga", 0.3455, 0.6731, 0.9993], ["Ga", 0.3345, 0.1671, 0.0059], ["Ga", 0.4994, 0.497, 0.999], ["Ga", 0.6733, 0.8328, 0.0079], ["Ga", 0.5033, 0.0062, 0.9975], ["Ga", 0.6736, 0.3391, 0.9977], ["Ga", 0.8338, 0.6773, 0.9967], ["Ga", 0.8269, 0.1548, 0.9957], ["N", 0.1734, 0.6669, 0.0128], ["N", 0.3316, 0.998, 0.0132], ["N", 0.1696, 0.1735, 0.0129], ["N", 0.3359, 0.5027, 0.013], ["N", 0.5072, 0.8403, 0.014], ["N", 0.5044, 0.3331, 0.0131], ["N", 0.6634, 0.6608, 0.0145], ["N", 0.8419, 0.0008, 0.0138], ["N", 0.6709, 0.1717, 0.0123], ["N", 0.8374, 0.5092, 0.0124], ["N", 0.0027, 0.8372, 0.0131], ["N", 0.9944, 0.3285, 0.0126], ["Ga", 0.1689, 0.668, 0.0537], ["Ga", 0.3334, 0.9985, 0.0537], ["Ga", 0.1654, 0.1673, 0.0536], ["Ga", 0.3339, 0.5004, 0.053], ["Ga", 0.4996, 0.8347, 0.0541], ["Ga", 0.5022, 0.3345, 0.0537], ["Ga", 0.6663, 0.6641, 0.0543], ["Ga", 0.8368, 0.0027, 0.0539], ["Ga", 0.6678, 0.1676, 0.0522], ["Ga", 0.8322, 0.5014, 0.0532], ["Ga", 0.9998, 0.8339, 0.0527], ["Ga", 0.9984, 0.3306, 0.0533], ["N", 0.0, 0.5, 0.0668], ["N", 0.1667, 0.8333, 0.0668], ["N", 0.0, 0.0, 0.0668], ["N", 0.1667, 0.3333, 0.0668], ["N", 0.3333, 0.6667, 0.0668], ["N", 0.3333, 0.1667, 0.0668], ["N", 0.5, 0.5, 0.0668], ["N", 0.6667, 0.8333, 0.0668], ["N", 0.5, 0.0, 0.0668], ["N", 0.6667, 0.3333, 0.0668], ["N", 0.8333, 0.6667, 0.0668], ["N", 0.8333, 0.1667, 0.0668], ["Ga", 0.0, 0.5, 0.1071], ["Ga", 0.1667, 0.8333, 0.1071], ["Ga", 0.0, 0.0, 0.1071], ["Ga", 0.1667, 0.3333, 0.1071], ["Ga", 0.3333, 0.6667, 0.1071], ["Ga", 0.3333, 0.1667, 0.1071], ["Ga", 0.5, 0.5, 0.1071], ["Ga", 0.6667, 0.8333, 0.1071], ["Ga", 0.5, 0.0, 0.1071], ["Ga", 0.6667, 0.3333, 0.1071], ["Ga", 0.8333, 0.6667, 0.1071], ["Ga", 0.8333, 0.1667, 0.1071], ["N", 0.1667, 0.6667, 0.1203], ["N", 0.3333, 1.0, 0.1203], ["N", 0.1667, 0.1667, 0.1203], ["N", 0.3333, 0.5, 0.1203], ["N", 0.5, 0.8333, 0.1203], ["N", 0.5, 0.3333, 0.1203], ["N", 0.6667, 0.6667, 0.1203], ["N", 0.8333, 1.0, 0.1203], ["N", 0.6667, 0.1667, 0.1203], ["N", 0.8333, 0.5, 0.1203], ["N", 0.0, 0.8333, 0.1203], ["N", 1.0, 0.3333, 0.1203], ["Ga", 0.1667, 0.6667, 0.1607], ["Ga", 0.3333, 1.0, 0.1607], ["Ga", 0.1667, 0.1667, 0.1607], ["Ga", 0.3333, 0.5, 0.1607], ["Ga", 0.5, 0.8333, 0.1607], ["Ga", 0.5, 0.3333, 0.1607], ["Ga", 0.6667, 0.6667, 0.1607], ["Ga", 0.8333, 1.0, 0.1607], ["Ga", 0.6667, 0.1667, 0.1607], ["Ga", 0.8333, 0.5, 0.1607], ["Ga", 0.0, 0.8333, 0.1607], ["Ga", 1.0, 0.3333, 0.1607], ["N", 0.0, 0.5, 0.1739], ["N", 0.1667, 0.8333, 0.1739], ["N", 0.0, 0.0, 0.1739], ["N", 0.1667, 0.3333, 0.1739], ["N", 0.3333, 0.6667, 0.1739], ["N", 0.3333, 0.1667, 0.1739], ["N", 0.5, 0.5, 0.1739], ["N", 0.6667, 0.8333, 0.1739], ["N", 0.5, 0.0, 0.1739], ["N", 0.6667, 0.3333, 0.1739], ["N", 0.8333, 0.6667, 0.1739], ["N", 0.8333, 0.1667, 0.1739], ["Ga", 0.0, 0.5, 0.2143], ["Ga", 0.1667, 0.8333, 0.2143], ["Ga", 0.0, 0.0, 0.2143], ["Ga", 0.1667, 0.3333, 0.2143], ["Ga", 0.3333, 0.6667, 0.2143], ["Ga", 0.3333, 0.1667, 0.2143], ["Ga", 0.5, 0.5, 0.2143], ["Ga", 0.6667, 0.8333, 0.2143], ["Ga", 0.5, 0.0, 0.2143], ["Ga", 0.6667, 0.3333, 0.2143], ["Ga", 0.8333, 0.6667, 0.2143], ["Ga", 0.8333, 0.1667, 0.2143], ["N", 0.1667, 0.6667, 0.2275], ["N", 0.3333, 1.0, 0.2275], ["N", 0.1667, 0.1667, 0.2275], ["N", 0.3333, 0.5, 0.2275], ["N", 0.5, 0.8333, 0.2275], ["N", 0.5, 0.3333, 0.2275], ["N", 0.6667, 0.6667, 0.2275], ["N", 0.8333, 1.0, 0.2275], ["N", 0.6667, 0.1667, 0.2275], ["N", 0.8333, 0.5, 0.2275], ["N", 0.0, 0.8333, 0.2275], ["N", 1.0, 0.3333, 0.2275], ["H", 0.3333, 1.0, 0.2485], ["H", 0.1667, 0.1667, 0.2485], ["H", 0.3333, 0.5, 0.2485], ["H", 0.5, 0.8333, 0.2485], ["H", 0.6667, 0.6667, 0.2485], ["H", 0.6667, 0.1667, 0.2485], ["H", 0.8333, 0.5, 0.2485], ["H", 0.0, 0.8333, 0.2485], ["H", 1.0, 0.3333, 0.2485], ["N", 0.811, 0.7151, 0.9606], ["Y", 0.2782, 0.1712, 0.7557], ["Y", 0.7133, 0.831, 0.8104], ["O", 0.974, 0.9859, 0.8987], ["Y", 0.2866, 0.6678, 0.6978], ["O", 0.8329, 0.1708, 0.6624], ["Y", 0.2031, 0.1243, 0.8856], ["N", 0.8921, 0.0875, 0.8085], ["O", 0.6558, 0.3093, 0.7135], ["O", 0.7689, 0.8439, 0.757], ["N", 0.5603, 0.9455, 0.9072], ["O", 0.7941, 0.6848, 0.807], ["O", 0.1882, 0.474, 0.7934], ["Y", 0.6103, 0.0097, 0.651], ["Y", 0.3244, 0.8381, 0.9359], ["O", 0.8709, 0.6466, 0.9023], ["N", 0.8214, 0.3428, 0.6064], ["N", 0.9341, 0.2743, 0.8991], ["Y", 0.6794, 0.541, 0.9347], ["N", 0.5146, 0.4676, 0.6608], ["O", 0.9209, 0.0833, 0.7151], ["Y", 0.1039, 0.013, 0.6952], ["N", 0.4859, 0.7432, 0.793], ["Y", 0.8388, 0.3777, 0.8784], ["O", 0.8796, 0.4129, 0.8053], ["N", 0.8976, 0.872, 0.6716], ["O", 0.257, 0.9788, 0.6743], ["O", 0.5316, 0.165, 0.6539], ["Y", 0.6583, 0.4011, 0.6416], ["Y", 0.2581, 0.9822, 0.8233], ["O", 0.3451, 0.5123, 0.7173], ["O", 0.3126, 0.7216, 0.7433], ["Y", 0.756, 0.1881, 0.8085], ["O", 0.7309, 0.1784, 0.854], ["O", 0.2056, 0.9126, 0.9084], ["O", 0.2237, 0.1346, 0.7999], ["O", 0.451, 0.9448, 0.6169], ["Y", 0.9853, 0.419, 0.7651], ["O", 0.4171, 0.0715, 0.7449], ["Y", 0.8664, 0.0866, 0.8669], ["O", 0.0984, 0.9708, 0.7408], ["N", 0.1928, 0.5156, 0.6615], ["Y", 0.3127, 0.0292, 0.6321], ["O", 0.5849, 0.0151, 0.6976], ["O", 0.2342, 0.3133, 0.9093], ["O", 0.1458, 0.8003, 0.9624], ["O", 0.05, 0.032, 0.9606], ["O", 0.1561, 0.3655, 0.9623], ["O", 0.3138, 0.2234, 0.7111], ["Y", 0.7351, 0.6237, 0.7619], ["Y", 0.9679, 0.3779, 0.6441], ["Y", 0.2996, 0.6655, 0.8221], ["Y", 0.0083, 0.8474, 0.9362], ["Y", 0.9457, 0.0618, 0.641], ["N", 0.4186, 0.5958, 0.6109], ["Y", 0.4375, 0.9035, 0.773], ["O", 0.3545, 0.1143, 0.8603], ["Y", 0.7612, 0.8357, 0.7085], ["N", 0.9262, 0.5931, 0.7579], ["Y", 0.1578, 0.7467, 0.8768], ["O", 0.1285, 0.1956, 0.6701], ["O", 0.2695, 0.6329, 0.9069], ["O", 0.4716, 0.7779, 0.6641], ["Y", 0.6711, 0.1806, 0.9371], ["Y", 0.0127, 0.1897, 0.9353], ["O", 0.349, 0.5635, 0.8544], ["N", 0.0587, 0.823, 0.8463], ["Y", 0.2835, 0.3692, 0.6406], ["Y", 0.957, 0.7445, 0.6426], ["O", 0.3928, 0.7003, 0.9623], ["Y", 0.6095, 0.2571, 0.7595], ["Y", 0.3606, 0.5656, 0.763], ["Y", 0.3089, 0.6967, 0.6325], ["O", 0.5642, 0.6649, 0.9171], ["O", 0.5335, 0.1035, 0.7974], ["Y", 0.971, 0.6481, 0.8111], ["O", 0.6931, 0.3652, 0.9603], ["N", 0.4977, 0.0002, 0.9599], ["Y", 0.4541, 0.1142, 0.6979], ["O", 0.1586, 0.788, 0.6198], ["N", 0.7248, 0.6268, 0.7159], ["Y", 0.164, 0.4279, 0.8794], ["N", 0.217, 0.8011, 0.7937], ["O", 0.0535, 0.5349, 0.8579], ["N", 0.8068, 0.1009, 0.9584], ["N", 0.7894, 0.2015, 0.7587], ["Y", 0.52, 0.073, 0.8739], ["O", 0.7072, 0.9073, 0.6205], ["O", 0.4885, 0.4735, 0.9619], ["Y", 0.1395, 0.3166, 0.7078], ["Y", 0.3455, 0.5112, 0.9368], ["Y", 0.5048, 0.7484, 0.8799], ["Y", 0.5101, 0.4475, 0.7069], ["Y", 0.8722, 0.7893, 0.8707], ["O", 0.8676, 0.5106, 0.662], ["Y", 0.6252, 0.8723, 0.9436], ["O", 0.1066, 0.2177, 0.8566], ["O", 0.0439, 0.9651, 0.617], ["O", 0.3624, 0.8459, 0.8546], ["Y", 0.1313, 0.7862, 0.748], ["Y", 0.789, 0.1877, 0.7103], ["O", 0.5179, 0.408, 0.7584], ["Y", 0.6093, 0.6813, 0.6404], ["O", 0.9909, 0.3979, 0.7167], ["O", 0.1061, 0.7105, 0.7053], ["N", 0.7612, 0.6228, 0.6186], ["O", 0.3493, 0.2272, 0.6158], ["Y", 0.8832, 0.5446, 0.7078], ["N", 0.0703, 0.2769, 0.616], ["O", 0.6357, 0.271, 0.8992], ["Y", 0.9179, 0.0677, 0.7605], ["N", 0.7173, 0.8517, 0.8565], ["O", 0.1361, 0.2674, 0.7555], ["Y", 0.1248, 0.2492, 0.8121]]}, "definitions": "The barrier for holes is the channel's valence edge less the insulator's, and that for electrons is the insulator's conduction edge less the channel's. By our own rule, the glass's valence edge passes over one filled level for every 20 anions, which in oxides usually puts it 0.2 to 0.7 eV under the highest, and with nitrogen can put it further. Its conduction edge passes over up to as many empty levels that are spread over fewer than ten atoms.", "run_times": ["r²SCAN and HSE06 on the channel's crystal (4 atoms): 11 s on 16 vCPUs (Intel Xeon).", "melt, quench and vibrations of the glass with PET-MAD, 6 runs (99 atoms): 997 to 1,136 s each on 4 vCPUs (Intel Xeon).", "r²SCAN relaxation of the glass in the DFT code, 6 runs (99 atoms): 90 to 743 s each on 16 vCPUs (AMD EPYC).", "levels of the glass in the DFT code, once with HSE06 and twice with dielectric-dependent PBE0, 6 runs (99 atoms): 201 to 365 s each on 16 vCPUs (AMD EPYC).", "melt and quench of the insulator on the channel with PET-MAD, 10 runs (282 atoms): 809 to 3,004 s each on 16 vCPUs (AMD EPYC, Intel Xeon).", "r²SCAN relaxation of the stack in the DFT code, 10 runs (372 atoms): 436 to 1,652 s each on 16 vCPUs (AMD EPYC, Intel Xeon)."]}